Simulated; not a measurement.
{"formula": "KMnCl3", "space_group": "P4/mbm", "property": "electronic permittivity and Born charges", "method": {"name": "HSE06 perturbation theory, with the ions held, on the structure from r²SCAN+U (U = 1.7 eV on Mn), in its magnetic order", "program": "dft", "known_error": "In our tests of HSE06 on 15 magnetic insulators, beside four in which it gave no value or didn't finish, the electronic permittivity was typically 6% from the measured one, and no crystal's mean error was much over 10%, except in two compounds of Eu, whose values were 20 and 51% too high."}, "notes": ["The indices and the reflectance, at normal incidence, hold well below the gap and above the vibrations, and the polarisability is by Clausius and Mossotti's relation. A single permittivity is a mean over directions, and the single index and the reflectance follow from the mean electronic permittivity. The principal indices are listed lowest first, and the birefringence is their spread.", "Tensors have x along a and y in the plane of a and b, and a Born tensor is that of the atom at its site's listed position, with a row for each direction of the field. An element's sites are numbered in the structure's order.", "The structure's stability wasn't tested in HSE06.", "The remaining notes are on the crystal's structure and ground state.", "In our tests on five chlorides and bromides, the gap in r²SCAN with a U was up to 1.5 eV too narrow.", "r²SCAN+U can choose the wrong magnetic order, or give one to a crystal that really has none."], "caution": "The crystal's structure or ground state is in some doubt; see the notes after the results.", "structure": {"cell": {"a": 6.979, "c": 5.142}, "sites": [["K", "2c", 0, 0.5, 0.5], ["Mn", "2a", 0, 0, 0], ["Cl", "2b", 0, 0, 0.5], ["Cl", "4g", 0.1939, 0.6939, 0]], "relaxed_in": "r²SCAN+U (U = 1.7 eV on Mn)", "starting_structure": "a calculated one from the Materials Cloud three-dimensional crystals database, as copied in the data set Massive Atomic Diversity"}, "values": {"electronic_permittivity": 2.95, "refractive_index": 1.72, "principal_refractive_indices": [1.715, 1.715, 1.72], "birefringence": 0.005, "reflectance_below_the_gap": 0.07, "electronic_polarisability_Å3_per_formula_unit": 11.8, "electronic_permittivity_tensor": [[2.94, 0, 0], [0, 2.94, 0], [0, 0, 2.96]], "born_charges_e": [{"site": "K", "mean": 1.24, "tensor": [[1.21, 0.07, 0], [0.07, 1.21, 0], [0, 0, 1.29]]}, {"site": "Mn", "mean": 2.57, "tensor": [[2.57, -0.15, 0], [0.15, 2.57, 0], [0, 0, 2.59]]}, {"site": "Cl1", "mean": -1.29, "tensor": [[-0.85, 0.03, 0], [-0.03, -0.85, 0], [0, 0, -2.15]]}, {"site": "Cl2", "mean": -1.26, "tensor": [[-1.46, 0.6, 0], [0.6, -1.46, 0], [0, 0, -0.86]]}]}, "ground_state": {"method": "r²SCAN+U", "program": "dft", "energy_above_hull_meV_per_atom": 10, "magnetic_order": "antiferromagnetic"}, "notes_on_the_results": {"notes": ["The remaining notes are on the crystal's structure and ground state.", "The crystal lies 10 meV per atom above another structure of this formula, one from the Materials Project in space group Pnma."]}, "run_times": {"this_property": ["HSE06 single point (20 atoms, 8 k-points, spin-polarised): 19 s on 16 vCPUs (AMD EPYC).", "HSE06 DFPT permittivity and Born charges with their ground state (20 atoms, 8 k-points, further k-points of its own for the field's response, spin-polarised): 2.2 min on 32 vCPUs (AMD EPYC).", "Together these used 75 vCPU-minutes."]}}